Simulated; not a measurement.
{"formula": "Mn5SiB2", "space_group": "I4/mcm", "property": "surface energy and work function", "of": {"face": "(0 0 1)", "terminations": ["Si, with 2 Mn at 1.18 Å beneath it as cut", "2 Mn, with MnB2 at 1.42 Å beneath it as cut"]}, "method": {"name": "r²SCAN on a slab", "program": "dft", "known_error": "In our r²SCAN tests on four faces of Fe and Ni, work functions were 0.25 to 1.0 eV too low, and Fe's mean surface energy matched measurement; other magnets' are untested."}, "notes": ["The slab was started in the crystal's magnetic order, and no other was tried at the face.", "The surface stress is rough: in our test on one face of a metal, it went from 0.8 to 1.9 N/m with the mesh and the thickness.", "The moments are sizes, for each element's outermost atoms, however deep those lie. Each is within a sphere whose radius is about 0.4 of its atom's shortest bond, so a change in that bond at the face changes the value by that alone.", "The cut breaks 38.5 Mn–Mn (2.68 to 3.03 Å) and 32.1 Mn–Si (2.39 to 2.60 Å) bonds per nm², for the two new faces together.", "The slab's two sides differ, so its energy and stress are their means, and any pair of numbers is in the order of the terminations.", "The slab is bare and stoichiometric. A learned potential (PET-OMat) chose its cut and starting positions, from which r²SCAN relaxed it, with its middle held. A reconstruction may have been missed, and no other thickness was tried.", "The remaining notes are on the crystal's structure and ground state.", "r²SCAN can give a metal moments that are too large, or that the real one lacks, and can choose the wrong order."], "structure": {"cell": {"a": 5.584, "c": 10.397}, "sites": [["Mn", "4c", 0, 0, 0], ["Mn", "16l", 0.1698, 0.6698, 0.1364], ["Si", "4a", 0, 0, 0.25], ["B", "8h", 0.3816, 0.8816, 0]], "relaxed_in": "r²SCAN", "starting_structure": "a calculated one from the Materials Project", "slab": {"atoms": 32, "thickness_A": 10.4, "surface_cell": {"a": 5.58, "b": 5.58, "gamma": 90.0}}}, "values": {"mean_surface_energy_J_per_m2": 2.15, "work_function_eV": [4.63, 3.5], "mean_tensile_surface_stress_averaged_over_directions_N_per_m": 0.4, "outer_atoms_move_out_from_slab_middle_A": [{"Si": -0.03}, {"Mn": 0.04}], "moment_within_spheres_of_topmost_atoms_μB": [{"Mn": 2.54}, {"Mn": 3.31}], "their_moment_within_spheres_in_the_crystal_μB": [{"Mn": 2.39}, {"Mn": 2.39}]}, "ground_state": {"method": "r²SCAN", "program": "dft", "energy_above_hull_meV_per_atom": 28, "magnetic_order": "ferromagnetic"}, "notes_on_the_results": {"notes": ["Another cut of this face gives 2.12 J/m²."]}, "run_times": {"this_property": ["The learned potential PET-OMat, first guess at the structure, which DFT may not use (16 atoms): 8 s on 4 vCPUs (Intel Xeon).", "The learned potential PET-OMat, screening and relaxations of candidate slabs, 3 runs (at most 96 atoms): from 1.8 min (1 face) to 4.3 min (13 faces) on 16 vCPUs (AMD EPYC), summing to 8.1 min.", "r²SCAN relaxation in a fixed cell, 3 runs (spin-polarised, cell with vacuum): from 2.8 min (32 atoms, 49 k-points, 5 steps) to 16 min (48 atoms, 36 k-points, 6 steps) on 16 vCPUs (AMD EPYC), summing to 22 min.", "r²SCAN relaxation in a fixed cell (48 atoms, 42 k-points, spin-polarised, cell with vacuum, 8 steps): 3.6 h on 32 vCPUs (Intel Xeon).", "r²SCAN single point, 7 runs (spin-polarised): from 79 s (32 atoms, 100 k-points, cell with vacuum) to 39 min (48 atoms, 90 k-points, cell with vacuum) on 16 vCPUs (AMD EPYC), summing to 72 min.", "r²SCAN relaxation in a fixed cell, with its SCF unconverged, 5 runs (spin-polarised, cell with vacuum): from 50 min (48 atoms, 42 k-points, 2 steps) to 8.6 h (96 atoms, 24 k-points) on 16 vCPUs (AMD EPYC), summing to 23 h.", "r²SCAN relaxation in a fixed cell, out of memory, 2 runs (96 atoms, spin-polarised, cell with vacuum): 8 s (24 k-points) and 8 s (18 k-points) on 32 vCPUs (AMD EPYC).", "r²SCAN relaxation in a fixed cell, unfinished (96 atoms, 28 k-points, spin-polarised, cell with vacuum): 6.4 h on 16 vCPUs (AMD EPYC).", "Together these used 613 vCPU-hours.", "These runs were for 7 cuts of its faces together."]}}